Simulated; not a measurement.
{"formula": "CsLi2BS3", "space_group": "Pnma", "property": "band gap under pressure", "method": {"name": "r²SCAN, from cells of slightly less and more volume with the shape and atoms relaxed, at 0 K", "program": "dft", "known_error": "In our tests of r²SCAN on nine mostly stiff crystals without moments, the gap's dE/d ln V was on average 1.0 eV from the measured one and its dE/dP 7 meV per GPa, though a soft crystal's error per GPa can be many times that."}, "notes": ["The remaining notes are on the crystal's structure and ground state.", "The gap in r²SCAN is typically 20 to 30% too narrow, by our tests."], "caution": "Some of these results are doubtful; see the notes after them.", "structure": {"cell": {"a": 10.023, "b": 8.005, "c": 8.074}, "sites": [["Cs", "4c", 0.0053, 0.25, 0.0578], ["Li", "8d", 0.1319, 0.038, 0.5356], ["B", "4c", 0.3316, 0.25, 0.846], ["S", "4c", 0.4596, 0.25, 0.0106], ["S", "8d", 0.23, 0.549, 0.2749]], "relaxed_in": "r²SCAN", "starting_structure": "a measured one from the Crystallography Open Database"}, "values": {"gap_slope_with_pressure_meV_per_GPa": -8.0, "gap_slope_with_log_volume_eV": 0.19, "least_direct_gap_slope_with_log_volume_eV": 0.28, "hydrostatic_bulk_modulus_GPa": 23.6}, "ground_state": {"method": "r²SCAN", "program": "dft", "energy_above_hull_meV_per_atom": 0, "band_gap_eV": 3.52, "magnetic_order": "none"}, "notes_on_the_results": {"notes": ["With 2% less and more volume (steps of 0.02 in ln V), and the shape and atoms relaxed, the pressure changes by +0.49 and −0.45 GPa, which is a bulk modulus of 23.6 GPa. Each 1% of volume changes a by 0.43%, b by 0.40% and c by 0.17%.", "The r²SCAN gap changes by −5 meV when squeezed and by +2 meV when stretched, so dE/d ln V is 0.19 eV and dE/dP is −8.0 meV per GPa. The two sides differ, so that slope is rough.", "The least direct gap changes by −7 meV when squeezed and by +4 meV when stretched, so its dE/d ln V is 0.28 eV and its dE/dP is −11.7 meV per GPa.", "A slope of under 1 eV in the volume is within the method's error, so even its sign is unsure."]}, "run_times": {"this_property": ["r²SCAN relaxation in a fixed cell, 6 runs (28 atoms, 72 k-points): from 17 s (3 steps) to 25 s (4 steps) on 16 vCPUs (AMD EPYC), summing to 2.2 min.", "r²SCAN single point with band energies, 3 runs (28 atoms, 3×3×3 k-mesh, bands at 45 k-points): 14 to 20 s each on 16 vCPUs (AMD EPYC), summing to 54 s.", "Together these used 49 vCPU-minutes."]}}